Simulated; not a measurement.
{"formula": "ThOSe", "space_group": "P4/nmm", "property": "relaxed structure and ground state", "method": {"name": "SCAN", "program": "VASP 6.6.1", "in_general": "The crystal is relaxed with density functional theory in VASP, a plane-wave PAW code, using SCAN, a meta-GGA functional, with spin. DFT starts from a learned potential's guess (PET-MAD or PET-OMat) where that lies near the starting structure, and from the starting structure too where the guess goes far. A few collinear magnetic orders are tried wherever a moment survives, and the relaxation keeps the starting symmetry unless such an order lowers it. All this is at 0 K, for perfectly ordered crystals, without zero-point energy, spin–orbit coupling, a Hubbard U or long-range dispersion forces. VASP gives the energies, forces and stresses, and our own optimiser moves the atoms and the cell, with the stress corrected for the finite cutoff."}, "notes": ["Thorium has no stable isotope, so this crystal is radioactive."], "values": {"volume_Å3_per_atom": 19.11, "density_g_per_cm3": 9.47, "formation_energy_eV_per_atom": -3.184, "band_gap_eV": 1.21, "least_direct_gap_eV": 1.21, "magnetic_order": "none"}, "structure": {"origin_choice": 2, "cell": {"a": 4.031, "c": 7.056}, "sites": [["Th", "2c", 0.25, 0.25, 0.1881], ["O", "2a", 0.75, 0.25, 0], ["Se", "2c", 0.25, 0.25, 0.638]], "relaxed_in": "SCAN", "starting_structure": "a measured one from the Crystallography Open Database", "before_relaxation": {"space_group": "P4/nmm", "origin_choice": 2, "cell": {"a": 4.018, "c": 7.02}, "sites": [["Th", "2c", 0.25, 0.25, 0.1896], ["O", "2a", 0.75, 0.25, 0], ["Se", "2c", 0.25, 0.25, 0.6367]]}}, "measured": ["Measured at 100 K: a = 4.018 Å and c = 7.020 Å (Koscielski et al., Inorganic Chemistry, 2012; COD 4329800). The relaxed volume is 1.2% larger. In the measured cell, the relaxed fractional coordinates put every atom within 0.02 Å of its measured place."], "notes_on_the_results": {"notes": ["Relaxed ThOSe: space group P4/nmm, 6 atoms in the primitive cell, 19.11 Å³ per atom, 9.47 g/cm³", "Neighbours: Th has 4 O at 2.41 Å and 5 Se (4 at 3.10 and 1 at 3.17 Å) [1 more Se at 3.88 Å]. O has 4 Th at 2.41 Å. Se has 5 Th (4 at 3.10 and 1 at 3.17 Å). The shortest Th–Th distance is 3.90 Å.", "Formation energy: −3.184 eV per atom, from fcc Th (space group Fm-3m), O₂ molecules and trigonal Se (space group P3_121).", "Magnetism: no moments survive from a start with parallel spins.", "Band gap (SCAN): 1.21 eV, direct, at Γ."]}, "run_times": {"this_calculation": ["VASP, SCAN single point, 2 runs (6 atoms): 68 s (75 k-points, spin-polarised, light settings) and 78 s (192 k-points) on 4 vCPUs (AMD EPYC).", "The learned potential PET-OMat, finite-difference Hessian to precondition DFT's relaxation (6 atoms): 9 s on 4 vCPUs (AMD EPYC).", "VASP, SCAN relaxation (6 atoms, 75 k-points, 4 steps): 2.3 min on 4 vCPUs (AMD EPYC).", "VASP, SCAN single point with band energies (6 atoms, 72 k-points, bands at 66 k-points): 2.4 min on 4 vCPUs (AMD EPYC).", "Together these used 29 vCPU-minutes."]}}